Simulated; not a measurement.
{"formula": "BaMg2P2", "space_group": "P-3m1", "property": "surface energy and band edges", "of": {"face": "(1 0 -1 0)", "termination": "half a plane of Ba, with MgP at 1.26 Å beneath it as cut"}, "method": {"name": "r²SCAN+rVV10 on a slab, with HSE06 for the band edges that are marked so", "program": "dft", "known_error": "In our tests on ten faces, ionisation energies were on average 0.4 eV off in HSE06 and 0.8 in r²SCAN, and up to 1.1 and 1.7 too low (MgO), and seven faces' affinities 0.3 and 0.4 eV off on average, and up to 0.9 and 1.2; the surface energy is untested."}, "notes": ["The cut leaves half of one plane on each side, and a face that ends in a whole plane can have very different values.", "The cut breaks 9.1 Ba–P (3.27 Å) and 6.1 Mg–P (2.63 Å) bonds per nm², for the two new faces together.", "The slab is bare and stoichiometric. A learned potential (PET-OMat) chose its cut and starting positions, from which r²SCAN+rVV10 relaxed it, with its middle held. A reconstruction may have been missed.", "The remaining notes are on the crystal's structure and ground state.", "The gap in r²SCAN+rVV10 is typically 20 to 30% too narrow, by our tests."], "structure": {"cell": {"a": 4.354, "c": 7.581}, "sites": [["Ba", "1a", 0, 0, 0], ["Mg", "2d", "1/3", "2/3", 0.3772], ["P", "2d", "1/3", "2/3", 0.7231]], "relaxed_in": "r²SCAN+rVV10", "starting_structure": "a calculated one from the Materials Project", "slab": {"atoms": 60, "thickness_A": 22.6, "surface_cell": {"a": 7.58, "b": 8.71, "gamma": 90.0}}}, "values": {"surface_energy_J_per_m2": 0.96, "ionisation_energy_eV": 3.0, "electron_affinity_eV": 1.55, "ionisation_energy_hse06_eV": 3.15, "electron_affinity_hse06_eV": 1.37, "gap_at_face_eV": 1.45, "tensile_surface_stress_averaged_over_directions_N_per_m": -0.2, "outer_atoms_move_out_from_slab_middle_A": {"Ba": -0.06}}, "ground_state": {"method": "r²SCAN+rVV10", "program": "dft", "energy_above_hull_meV_per_atom": 0, "magnetic_order": "none"}, "run_times": {"this_property": ["The learned potential PET-OMat, first guess at the structure, which DFT may not use (5 atoms): 10 s on 4 vCPUs (Intel Xeon).", "The learned potential PET-OMat, screening and relaxations of candidate slabs, 3 runs (at most 128 atoms): from 21 s (1 face) to 1.9 min (12 faces) on 16 vCPUs (Intel Xeon), summing to 2.8 min.", "r²SCAN+rVV10 relaxation in a fixed cell (25 atoms, 8 k-points, cell with vacuum, 4 steps): 11 s on 16 vCPUs (AMD EPYC).", "r²SCAN+rVV10 single point (25 atoms, 15 k-points, cell with vacuum): 7 s on 16 vCPUs (AMD EPYC).", "r²SCAN+rVV10 single point (5 atoms, 120 k-points): 12 s on 4 vCPUs (Intel Xeon Platinum 8175M).", "r²SCAN+rVV10 relaxation in a fixed cell, 3 runs (cell with vacuum): from 7 s (15 atoms, 16 k-points, 2 steps) to 54 s (35 atoms, 8 k-points, 4 steps) on 4 vCPUs, summing to 75 s.", "r²SCAN+rVV10 relaxation in a fixed cell, 4 runs (cell with vacuum): from 18 s (20 atoms, 12 k-points, 5 steps) to 32 s (30 atoms, 18 k-points, 4 steps) on 16 vCPUs (Intel Xeon), summing to 96 s.", "r²SCAN+rVV10 single point, 9 runs: from 4 s (10 atoms, 25 k-points, cell with vacuum) to 46 s (35 atoms, 15 k-points, cell with vacuum) on 4 vCPUs, summing to 2.0 min.", "r²SCAN+rVV10 single point, 5 runs (cell with vacuum): from 12 s (20 atoms, 28 k-points) to 22 s (30 atoms, 28 k-points) on 16 vCPUs (Intel Xeon), summing to 83 s.", "r²SCAN+rVV10 single point with band energies, 4 runs (cell with vacuum): from 6 s (15 atoms, 25 k-points, bands at 16 k-points) to 65 s (35 atoms, 15 k-points, bands at 32 k-points) on 16 vCPUs (Intel Xeon), summing to 3.0 min.", "r²SCAN+rVV10 single point with band energies, 2 runs (5 atoms, bands at 1 k-point): 3 s (144 k-points) and 4 s (75 k-points) on 4 vCPUs.", "HSE06 single point (5 atoms, 144 k-points): 6 s on 16 vCPUs (AMD EPYC).", "HSE06 single point, 4 runs (cell with vacuum): from 8 s (10 atoms, 9 k-points) to 80 s (40 atoms, 4 k-points) on 16 vCPUs (Intel Xeon), summing to 3.6 min.", "Together these used 3.7 vCPU-hours.", "These runs were for 4 cuts of its faces together."]}}